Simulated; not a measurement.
{"series": "The resistivity of foreign atoms on the Mo site of Al5Mo", "what_changes": "the foreign element", "about": "These values are gathered from the members' own records, and the series may have further members that aren't given here. A pair of members is compared in the methods that have both. The methods disagree on it if two put it in opposite orders, each by more than any stated margin, and it's otherwise too close to tell if one is within that margin. Signs are counted likewise. A percentage is null where the mean size is within the margin. Agreement between methods doesn't show that they're right.", "quantities": [{"quantity": "the added resistivity in the dilute limit, in µΩ·cm per at.%, as a mean over directions", "methods_and_checks": ["The cold residual resistivity of a lone relaxed defect, by plane-wave PAW DFT, with no spin–orbit coupling. This method passed its lab check on elemental metals. The main method differed from the measured residual resistivities of 67 solutes and vacancies, in 12 elemental metals, by 30% on average, where our limit for passing is 35%. The 6 vacancies were off by a factor of 1.6 on average (5 too high), and the 12 solutes in cobalt by a factor of 1.6 on average (11 too low). The worst was a magnetic solute, too low by a factor of 4.9 in r²SCAN, but within a quarter in three other functionals. The main method differed from 6 less certain values, among them Ru's only two, by a factor of 2.3 on average. We found no measurement for Rh, Ir or a compound."], "members": [{"member": "C begun on the Mo site, with a host atom displaced", "note": "A host atom has moved 2.36 Å from its site, so the name says only how the defect began, and the method is less reliable for it. Another form lies within 0.04 eV, and may be the real one.", "r²SCAN": 78.7, "PBEsol": 78.0, "RPBE": 79.2, "LAK": 79.4}, {"member": "N beside a vacancy on the Mo site", "note": "In r²SCAN it lies 0.2 eV above two separate defects, N between the sites and a vacancy on the Mo site, so it's probably only metastable against parting into those.", "r²SCAN": 85.4, "PBEsol": 84.4, "RPBE": 85.4, "LAK": 86.1}, {"member": "O bound to a vacancy on the Mo site", "r²SCAN": 104.0, "PBEsol": 105.0, "RPBE": 107.0, "LAK": 107.0}, {"member": "Cl bound to a vacancy on the Mo site", "r²SCAN": 68.0, "PBEsol": 66.4, "RPBE": 68.4, "LAK": 70.0}], "agreement": {"margin": 0.1, "all methods": {"on_each_member's_sign": {"agree": 4, "disagree": 0}, "on_each_pair's_order": {"agree": 6, "disagree": 0}}, "PBEsol against r²SCAN": {"on_each_member's_sign": {"agree": 4, "disagree": 0}, "on_each_pair's_order": {"agree": 6, "disagree": 0}, "mean_difference": -0.575, "mean_absolute_difference_as_percent_of_the_mean_size": 1.3, "mean_absolute_difference_in_changes_between_members_as_percent_of_their_mean_size": 7.1}, "RPBE against r²SCAN": {"on_each_member's_sign": {"agree": 4, "disagree": 0}, "on_each_pair's_order": {"agree": 6, "disagree": 0}, "mean_difference": 0.975, "mean_absolute_difference_as_percent_of_the_mean_size": 1.2, "mean_absolute_difference_in_changes_between_members_as_percent_of_their_mean_size": 7.9}, "LAK against r²SCAN": {"on_each_member's_sign": {"agree": 4, "disagree": 0}, "on_each_pair's_order": {"agree": 6, "disagree": 0}, "mean_difference": 1.6, "mean_absolute_difference_as_percent_of_the_mean_size": 1.9, "mean_absolute_difference_in_changes_between_members_as_percent_of_their_mean_size": 7.1}}}]}